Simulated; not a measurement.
{"formula": "Li(O2)4", "space_group": "P2/m", "property": "a calculation that gave no result", "of": {"calculation": "spin-polarised G₀W₀", "settings": {"start": "HSE06"}}, "method": {"name": "spin-polarised G₀W₀, for the crystal as relaxed in r²SCAN+rVV10", "program": "VASP 6.6.1"}, "notes": ["The remaining notes are on the crystal's structure and ground state.", "r²SCAN+rVV10 can give a metal moments that are too large, or that the real one lacks, and can choose the wrong order."], "caution": "The crystal's structure or ground state is in some doubt; see the notes after the results.", "structure": {"cell": {"a": 4.127, "b": 5.707, "c": 4.862, "beta": 113.87}, "sites": [["Li", "1a", 0, 0, 0], ["O", "2m", 0.3346, 0, 0.4492], ["O", "2n", 0.3407, 0.5, 0.4442], ["O", "4o", 0.3366, 0.2509, 0.9455]], "relaxed_in": "r²SCAN+rVV10", "starting_structure": "a calculated one from the Alexandria database"}, "ground_state": {"method": "r²SCAN+rVV10", "program": "our DFT code", "energy_above_hull_meV_per_atom": 50, "magnetic_order": "antiferromagnetic", "kind_of_order_is_decided_in_this_method": false}, "notes_on_the_results": {"notes": ["The electrons did not reach self-consistency.", "The remaining notes are on the crystal's structure and ground state.", "The crystal's relaxation began in space group P1 with 9 atoms in the primitive cell, and ended within 0.03 Å of the higher symmetry of space group P2/m.", "Another structure of this formula, one from the Materials Project in space group R-3m, lies 7 meV per atom below the crystal.", "The magnetic order is undecided, since the lowest states are too close to rank with confidence.", "The crystal's O₂ or O₃ groups have unpaired electrons, which r²SCAN+rVV10 spreads into a band. The superoxides of K, Rb and Cs are really insulators (Kováčik et al., 2012, arXiv:1206.1423), and this crystal may well be one too."]}, "run_times": {"this_calculation": ["VASP, G₀W₀@HSE06 quasiparticle energies with ground states in r²SCAN and HSE06, 2 runs (18 atoms, 512 bands, 100 eV screening cutoff, spin-polarised): 15 min (2×2×2 k-mesh) and 24 min (12 k-points) on 32 vCPUs.", "VASP, ground state for G₀W₀, with its SCF unconverged (18 atoms, 18 k-points): 4.8 h on 32 vCPUs (AMD EPYC).", "Together these used 173 vCPU-hours."]}}